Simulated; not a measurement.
{"formula": "NbMnPt6", "space_group": "P4/mmm", "property": "optical response and colour of a metal", "method": {"name": "r²SCAN", "program": "dft", "known_error": "In our tests on 21 metals, its reflectance near 633 nm missed the measured one by 4 percentage points in the median, but by 19 to 28 in copper, TiN and AuAl₂, and in an earlier test by 38 in VN."}, "notes": ["The spectrum is that of independent particles, without local fields or spin–orbit coupling. The free electrons' damping isn't calculated, but taken as 0.1 eV. The transitions between bands are smeared by 0.1 eV, and their lifetimes, which would smooth peaks and dips, are left out.", "A reflectance is a flat surface's at normal incidence, and the colour is that of its mirror reflection in daylight. They and ε are means over polarisations. The film is free-standing and has that mean ε, and the sunlight is AM1.5G. The sphere is far smaller than the wavelength, and a value for a range is a mean over photon energy.", "These are the figures of the magnetic order that is given, and can change much with that order. The plasma energy and colour can be far off if the moments are false.", "The lowest plasmon is taken as the first energy at which ε₁ rises through zero with an ε₂ under 2, or under 5 if that zero is sharp.", "The remaining notes are on the crystal's structure and ground state.", "r²SCAN can give a metal moments that are too large, or that the real one lacks, and can choose the wrong order."], "caution": "The crystal's structure or ground state is in some doubt; see the notes after the results.", "values": {"unscreened_plasma_energy_of_free_electrons_eV": 3.53, "least_unscreened_plasma_energy_over_polarisations_eV": 3.3, "polarisation_of_plasmon_and_onset": "none, as they are those of the mean ε", "lowest_plasmon_eV": null, "interband_onset_eV": null, "reflectance_percent": {"450 nm": 63, "550 nm": 63, "633 nm": 63, "650 nm": 62}, "permittivity_at_633_nm": {"ε1": 8.0, "ε2": 41}, "interband_ε2": {"0.5 eV": 24, "0.75 eV": 37, "1 eV": 48, "1.25 eV": 45, "1.5 eV": 37, "2 eV": 40, "3 eV": 25, "5 eV": 7.2}, "colour_CIELAB": {"L*": 83, "a*": -1, "b*": 0, "C*": 1}, "sunlight_absorbed_by_an_opaque_piece_percent": 38, "daylight_through_a_10_nm_film_percent": 10, "width_of_hyperbolic_range_eV": 0.0, "absorption_of_a_small_sphere_in_water_um2_per_um3": {"400 to 700 nm": 8.0, "700 to 1350 nm": 2.7}, "mean_interband_ε2_from_800_to_2500_nm": 40}, "structure": {"cell": {"a": 3.956, "c": 7.845}, "sites": [["Nb", "1a", 0, 0, 0], ["Mn", "1b", 0, 0, 0.5], ["Pt", "1c", 0.5, 0.5, 0], ["Pt", "1d", 0.5, 0.5, 0.5], ["Pt", "4i", 0, 0.5, 0.2469]], "relaxed_in": "r²SCAN", "starting_structure": "a calculated one from the Alexandria database"}, "ground_state": {"method": "r²SCAN", "program": "dft", "energy_above_hull_meV_per_atom": 0, "magnetic_order": "ferromagnetic", "kind_of_order_is_decided_in_this_method": false}, "notes_on_the_results": {"notes": ["The free electrons' plasma energy is 3.53 eV (3.6 across c and 3.3 along c). The mean ε₁ first rises through zero at 0.46 eV, but with an ε₂ of 36 that is too damped to count as a plasmon. The mean ε has no plasmon up to 24 eV.", "Up to 8 eV, the mean ε₂ of the transitions between bands has a local peak of 48 at 1.0 eV. It is already over 1 at 0.3 eV, the lowest energy that is looked at, so no onset is given.", "The absorption of a small sphere of it in water has no strong, clear peak between 0.5 and 5 eV, but rises to 69 μm² per μm³ by 5 eV. The sphere's plasmon needs ε₁ near −3.5 and a small ε₂.", "The remaining notes are on the crystal's structure and ground state.", "The magnetic order is undecided, since the lowest states are too close to rank with confidence."]}, "run_times": {"this_property": ["r²SCAN single point with independent-particle optics (8 atoms, 800 k-points, 78 empty bands, k·p interpolation between the k-points, spin-polarised): 34 min on 16 vCPUs (AMD EPYC)."]}}